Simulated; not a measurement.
{"formula": "LiHgI3", "space_group": "Cmc2_1", "property": "relaxed structure and formation energy", "method": {"name": "r²SCAN+rVV10", "program": "dft", "known_error": "On layered crystals in our tests, it missed measured formation enthalpies by 0.08 eV per atom and volumes by 1.9% on average. Its competing phases and elements may have used any of our builds. Put on one zero, their energies agreed within 0.13 meV per atom in nine of ten, but about one magnetic run in fifty ended in another state."}, "notes": ["A learned potential took the relaxation's first steps, and DFT finished it. No distortion of lower symmetry was looked for, except any that an order of spins or orbitals brings, so the crystal may be unstable against one.", "The values with spin–orbit coupling rest on a further run, with no atom moved. All the others leave it out.", "The hull is built from a list of measured and predicted phases of these elements, in the same method. Most of those were relaxed by a learned potential and then loosely by DFT, which in a few left the potential's cell as it was.", "A label such as I1 counts that element's sites, in the structure's order.", "The formation energy is relative to bcc Li, solid Hg and solid I₂.", "Our list of phases has no other structure of this formula, so none was compared.", "The gap of a halide in r²SCAN+rVV10 is typically 25 to 35% too narrow, by our tests.", "With spin–orbit coupling a gap in r²SCAN+rVV10 is usually too narrow, so it needn't be nearer the real one than the gap without."], "structure": {"cell": {"a": 4.386, "b": 21.93, "c": 7.218}, "sites": [["Li", "4a", 0, 0.1688, 0], ["Hg", "4a", 0, 0.3756, 0.0552], ["I", "4a", 0, 0.0602, 0.731], ["I", "4a", 0, 0.2685, 0.2682], ["I", "4a", 0, 0.3967, 0.684]], "relaxed_in": "r²SCAN+rVV10", "before_relaxation": {"source": "a calculated one from the Alexandria database", "space_group": "Cmc2_1", "cell": {"a": 4.461, "b": 23.407, "c": 7.36}, "sites": [["Li", "4a", 0, 0.1759, 0], ["Hg", "4a", 0, 0.3769, 0.0519], ["I", "4a", 0, 0.0645, 0.7259], ["I", "4a", 0, 0.2728, 0.2562], ["I", "4a", 0, 0.3871, 0.6779]]}}, "values": {"formation_energy_eV_per_atom": -0.741, "energy_above_hull_meV_per_atom": 4, "cohesive_energy_eV_per_atom": 2.09, "band_gap_eV": 2.12, "gap_is_direct": true, "least_direct_gap_eV": 2.12, "density_g_per_cm3": 5.63, "volume_Å3_per_atom": 34.71, "magnetic_order": "none", "formation_energy_with_spin_orbit_eV_per_atom": -0.735, "band_gap_with_spin_orbit_eV": 1.82, "least_direct_gap_with_spin_orbit_eV": 1.82, "dimensions_of_bonding": 2, "is_polar": true, "nearest_neighbours_Å": {"Hg–I": 2.72, "Li–I": 2.92}, "neighbours": {"Li": "6 I at 2.92 to 3.08 Å [LiI₆ octahedron, angles 85 to 97°]", "Hg": "4 I (1 at 2.72, 1 at 2.81 and 2 at 2.90 Å) [HgI₄, with angles of 98, 100, 110 and 133°]", "I1": "2 Hg at 2.90 Å and 1 Li at 3.07 Å", "I2": "1 Hg at 2.81 Å and 3 Li (1 at 2.92 and 2 at 3.08 Å)", "I3": "1 Hg at 2.72 Å and 2 Li at 2.94 Å"}, "lowest_mixture_of_other_formulas": [{"formula": "HgI2", "space_group": "Cmc2_1", "share_of_atoms": 0.6, "formation_energy_eV_per_atom": -0.332, "structure_is_from": "the Materials Project"}, {"formula": "LiI", "space_group": "Fm-3m", "share_of_atoms": 0.4, "formation_energy_eV_per_atom": -1.365, "structure_is_from": "the Materials Project"}], "energy_above_that_mixture_meV_per_atom": 4}, "notes_on_the_results": {"notes": ["Through its 6 I, Li shares edges with 2 Li and 2 Hg, and corners with 4 Li (Li–I–Li 134°) and 3 Hg. Through its 4 I, Hg shares edges with 2 Li, and corners with 3 Li and 2 Hg (Hg–I–Hg 98°).", "The strongest bonds, judged by their lengths, form layers, and the shortest contact between those is I–I at 4.22 Å.", "No moments survive from a start with parallel spins.", "The band gap is direct, at Γ."]}, "run_times": {"relaxation_and_ground_state": ["The learned potential PET-MAD, first guess at the structure, which DFT may not use (10 atoms): 11 s on 4 vCPUs (Intel Xeon).", "r²SCAN+rVV10 single point, 2 runs (10 atoms): 18 s (20 k-points) and 20 s (36 k-points, spin-polarised) on 4 vCPUs (Intel Xeon).", "r²SCAN+rVV10 relaxation, 2 runs (10 atoms): 23 s (135 k-points, 2 steps) and 36 s (36 k-points, 9 steps) on 4 vCPUs (Intel Xeon 6975P-C).", "r²SCAN+rVV10 single point with band energies, 2 runs (10 atoms, 36 k-points): 9 s (bands at 9 k-points) and 27 s (bands at 54 k-points) on 4 vCPUs.", "r²SCAN+rVV10+SOC single point with band energies (10 atoms, 20 k-points, bands at 10 k-points): 22 s on 4 vCPUs (AMD EPYC 9R45).", "r²SCAN+rVV10+SOC single point with band energies (10 atoms, 20 k-points, with a search for the band edges over many further k-points): 3 s on one H100 GPU.", "Together these used 11 vCPU-minutes and 3 s of an H100."]}}